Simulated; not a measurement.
{"formula": "Hf3NbC2N2", "space_group": "R-3m", "property": "surface energy and work function", "of": {"face": "(1 0 -1 1)", "termination": "half a plane of Nb, with N at 0.35 Å beneath it as cut"}, "method": {"name": "r²SCAN on a slab", "program": "dft", "known_error": "In our r²SCAN tests, work functions were 0.2 eV too low on average and up to 0.7 (37 faces of 16 crystals), and five elements' mean surface energies within 21% of measurement; compounds' are untested."}, "notes": ["The surface stress is rough: in our test on one face of a metal, it went from 0.8 to 1.9 N/m with the mesh and the thickness.", "The cut leaves half of one plane on each side, and a face that ends in a whole plane can have very different values.", "The cut breaks 23.6 Hf–Hf (3.22 to 3.27 Å), 17.7 Hf–N (2.26 to 2.33 Å), 8.9 Hf–Nb (3.16 Å), 8.9 Nb–C (2.27 Å), 8.9 Nb–Nb (3.22 Å) and 5.9 Hf–C (2.24 Å) bonds per nm², for the two new faces together.", "The slab is bare and stoichiometric. A learned potential (PET-OMat) chose its cut and starting positions, from which r²SCAN relaxed it. A reconstruction may have been missed, and no other thickness was tried.", "The values leave out spin–orbit coupling."], "values": {"surface_energy_J_per_m2": 2.97, "work_function_eV": 3.95, "tensile_surface_stress_averaged_over_directions_N_per_m": -0.8, "outer_atoms_move_out_from_slab_middle_A": {"Nb": -0.28}}, "structure": {"cell": {"a": 3.218, "c": 31.453}, "sites": [["Hf", "3a", 0, 0, 0], ["Hf", "6c", 0, 0, 0.2479], ["Nb", "3b", 0, 0, 0.5], ["C", "6c", 0, 0, 0.1253], ["N", "6c", 0, 0, 0.374]], "relaxed_in": "r²SCAN", "starting_structure": "a calculated one, made by putting other elements into a structure from the Materials Project or the Crystallography Open Database and relaxing it with the learned potential PET-OMat", "slab": {"atoms": 64, "thickness_A": 11.1, "surface_cell": {"a": 6.44, "b": 10.65, "gamma": 98.7}}}, "ground_state": {"method": "r²SCAN", "program": "dft", "energy_above_hull_meV_per_atom": 14, "magnetic_order": "none"}, "notes_on_the_results": {"notes": ["Another cut of this face gives 3.13 J/m², as the mean of its two sides."]}, "run_times": {"this_property": ["The learned potential PET-OMat, first guess at the structure, which DFT may not use (8 atoms): 8 s on 4 vCPUs (Intel Xeon).", "The learned potential PET-OMat, screening and relaxations of candidate slabs, 3 runs (at most 112 atoms): from 23 s (1 face) to 3.3 min (14 faces) on 16 vCPUs (AMD EPYC), summing to 4.6 min.", "r²SCAN relaxation in a fixed cell, 4 runs (cell with vacuum): from 28 s (16 atoms, 84 k-points, 5 steps) to 4.7 min (64 atoms, 24 k-points, 7 steps) on 16 vCPUs, summing to 10 min.", "r²SCAN relaxation in a fixed cell (8 atoms, 144 k-points, cell with vacuum, 5 steps): 36 s on 4 vCPUs (Intel Xeon).", "r²SCAN single point, 8 runs: from 12 s (16 atoms, 170 k-points, cell with vacuum) to 4.2 min (64 atoms, 54 k-points, cell with vacuum) on 16 vCPUs, summing to 14 min.", "r²SCAN single point, 2 runs (8 atoms): 35 s (289 k-points, cell with vacuum) and 1.8 min (2,023 k-points) on 4 vCPUs (Intel Xeon).", "Together these used 8.0 vCPU-hours.", "These runs were for 5 cuts of its faces together."]}}